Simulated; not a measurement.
{"formula": "CuNb3O8", "space_group": "P2_1/c", "property": "the gap in a hybrid that is tuned to an exact condition in this crystal", "method": {"name": "an optimally tuned hybrid, starting from the crystal as relaxed in r²SCAN", "program": "Our DFT code; Quantum ESPRESSO 7.5 and the patched development version 8.0dev_s227 for the tuning; Wannier90 4.0.3", "run_in": "an optimally tuned hybrid with spin–orbit coupling", "in_general": "It is a PBE-based variant of Wing et al.'s hybrid (arXiv:2012.03278). Exact exchange has a share 1/ε∞ at long range. At short range it is tuned until removing an electron from a valence Wannier function costs its level's depth. Elements beyond Ni bring spin–orbit coupling. On 16 simple solids' measured cells, ours missed measured gaps by 0.13 eV on average, 0.4 at worst, allowing for omitted zero-point motion. Quantum ESPRESSO gives the energies, Wannier90 the function, pydefect the images' term and our DFT code the bands. Our own scripts find the share and the function's level and spread, and take spin–orbit coupling and off-mesh edges from a simpler hybrid.", "caveats": ["With r²SCAN's permittivity in place of a hybrid's, this version's gaps lay 0.1 eV under the published method's on average in 16 solids, and 0.3 eV under at most."]}, "notes": ["The crystal as relaxed in r²SCAN was calculated, with no atom moved, in a hybrid based on PBE whose share of exact exchange changes smoothly with the distance between electrons, from one value to another, and is half-way at 1.3 Å. That distance, set by a range parameter of 0.2 per bohr, is held fixed. Quantum ESPRESSO and Wannier90 tuned the share, and our DFT code gave the bands.", "The share at short range was tuned on a Wannier function of the topmost isolated valence bands (5 per formula unit), the one whose mean level was highest in a first trial. Its centre is at Cu, and its spread is 2.82 Å²."], "structure": {"cell": {"a": 7.523, "b": 5.047, "c": 15.314, "beta": 107.35}, "sites": [["Cu", "4e", 0.2409, 0.244, 0.0801], ["Nb", "4e", 0.0164, 0.7448, 0.1645], ["Nb", "4e", 0.2478, 0.7494, 0.4242], ["Nb", "4e", 0.4911, 0.2378, 0.3324], ["O", "4e", 0.0032, 0.0692, 0.0987], ["O", "4e", 0.0849, 0.581, 0.7844], ["O", "4e", 0.1475, 0.0734, 0.4527], ["O", "4e", 0.2349, 0.6025, 0.1549], ["O", "4e", 0.2782, 0.0781, 0.8452], ["O", "4e", 0.3507, 0.6028, 0.5387], ["O", "4e", 0.416, 0.0724, 0.2182], ["O", "4e", 0.4585, 0.5737, 0.8995]], "relaxed_in": "r²SCAN", "starting_structure": "a calculated one from the Materials Project"}, "values": {"band_gap_by_the_optimally_tuned_hybrid_in_eV": 1.98, "excess_of_the_least_direct_gap_over_the_band_gap_by_the_optimally_tuned_hybrid_in_eV": 0.08, "tuned_share_of_exact_exchange_at_short_range_in_%": 26.7, "spread_of_the_Wannier_function_that_it's_tuned_on_in_Å²": 2.82}, "notes_on_the_results": {"notes": ["At long range the share is 11.6%, the inverse of the electronic permittivity, which by perturbation theory in r²SCAN is 8.60, the mean of the principal values 7.68, 8.67 and 9.44.", "In exact theory, taking an electron out of the highest filled level costs just that level's depth. A solid's bands are too spread out to show whether a hybrid obeys this, so it is asked of the function. In a cell of 96 atoms, with 0.21 eV added for the hole's periodic images, taking the electron out cost 0.07 eV more than the depth at a share of 25%, and 0.10 eV less than the depth at a share of 29%. A straight line through those gives the tuned share, 26.7%. An error of a tenth in the images' term would move that by 0.5 points.", "Band gap in the tuned hybrid, with spin–orbit coupling: 1.98 eV, indirect, from the zone-boundary point k = (0.5, 0.5, −0.5) to a point near k = (0, 0.26, 0). The least direct gap is 2.05 eV, at a point near k = (0, 0.36, 0). Without the coupling the band gap is 1.99 eV. The change that the coupling makes was found on a coarser k-mesh. Here k is in the reciprocal axes of the conventional cell."]}, "run_times": {"this_calculation": ["Our DFT code, r²SCAN DFPT permittivity and Born charges with their ground state (48 atoms, 48 k-points, further k-points of its own for the field's response): 6.0 min on 16 vCPUs (Intel Xeon).", "pydefect, image-charge correction: 3 s on 4 vCPUs (AMD EPYC).", "Our DFT code, PBE-based global hybrid single point (48 atoms, 32 k-points): 8.9 min on 32 vCPUs (AMD EPYC).", "Our DFT code, PBE-based global hybrid single point (48 atoms, 8 k-points): 3.5 min on 16 vCPUs (Intel Xeon).", "Our DFT code, PBE-based global hybrid single point with band energies (48 atoms, 32 k-points, bands at 6 k-points): 15 min on 32 vCPUs (Intel Xeon).", "Our DFT code, PBE-based global hybrid single point with band energies (48 atoms, 8 k-points, bands at 7 k-points): 4.5 min on 16 vCPUs (AMD EPYC).", "Our DFT code, range-separated hybrid single point (48 atoms, 32 k-points): 4.0 min on 32 vCPUs (AMD EPYC).", "Our DFT code, range-separated hybrid single point (48 atoms, 8 k-points): 3.0 min on 16 vCPUs (Intel Xeon).", "Our DFT code, r²SCAN+SOC single point with band energies (48 atoms, 24 k-points, with a search for the band edges over many further k-points): 38 s on 16 vCPUs (AMD EPYC).", "Our DFT code, PBE-based global hybrid+SOC single point with band energies (48 atoms, 8 k-points, bands at 2 k-points): 87 min on 8 vCPUs (Intel Xeon)."]}}